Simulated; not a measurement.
{"formula": "Cu2RuCl6", "space_group": "R-3", "property": "band gap", "method": {"name": "HSE06, without phonons or spin–orbit coupling", "program": "dft", "known_error": "In our one test on a magnet of a 4d or 5d metal HSE06's gap was about 2 eV wider than the measured one, and in 44 magnetic insulators of 3d metals it missed by 0.7 eV on average."}, "notes": ["The least direct gap is taken within one spin.", "HSE06's band edges were sought on its k-mesh, at points where the ground state's bands lie at or near their edges, and where its own levels pointed to a narrower gap. So a place that symmetry doesn't fix is usually taken from those bands, and is only rough.", "Coordinates of k are in the reciprocal axes of the conventional cell.", "The remaining notes are on the crystal's structure and ground state.", "r²SCAN binds monovalent Cu in halides too weakly against divalent Cu and the metal, by 0.3 to 0.5 eV for each Cu atom in our tests against measurement. So it makes the real CuCl, CuBr and CuI unstable, and halides with less Cu too stable.", "Without a U, r²SCAN+rVV10 can turn an insulating oxide or halide with moments into a metal.", "r²SCAN+rVV10 can give a metal moments that are too large, or that the real one lacks, and can choose the wrong order."], "caution": "Some of these results are doubtful; see the notes after them.", "structure": {"cell": {"a": 6.137, "c": 17.032}, "sites": [["Cu", "6c", 0, 0, 0.2534], ["Ru", "3a", 0, 0, 0], ["Cl", "18f", -0.0188, 0.3002, 0.9194]], "relaxed_in": "r²SCAN+rVV10", "starting_structure": "a calculated one, made by putting other elements into a structure from the Materials Project or the Crystallography Open Database and relaxing it with the learned potential PET-OMat"}, "values": {"band_gap_eV": 0.7, "gap_type": "indirect", "valence_top_at": "near k = (0.14, 0.14, 1.5)", "conduction_bottom_at": "near k = (0.43, 0, 0)", "least_direct_gap_eV": 0.76, "least_direct_gap_at": "Γ"}, "ground_state": {"method": "r²SCAN+rVV10", "program": "dft", "energy_above_hull_meV_per_atom": 16, "band_gap_eV": 0.0, "magnetic_order": "ferromagnetic"}, "notes_on_the_results": {"notes": ["Both edges belong to the minority spin.", "HSE06's state is the lower of two that were found with the d or f orbitals filled differently, by 18 meV per atom.", "The structure was relaxed as a metal's, since r²SCAN+rVV10 leaves it no gap.", "The remaining notes are on the crystal's structure and ground state.", "The Ru ions lie on a symmetry axis and, by a rough count from the net moment, may have their d level partly filled. Uniform strains that split it led to no clearly lower state, but no run started from a Jahn–Teller distortion that alternates from ion to ion. So r²SCAN+rVV10 could have missed a gap that needs such a distortion, or an order of the orbitals or charges.", "The ground state leaves out spin–orbit coupling, which is strong on Ru, and can change or remove the moments, and with them the order and any gap."]}, "run_times": {"this_property": ["HSE06 single point with band energies (9 atoms, 98 k-points, bands at 12 k-points, spin-polarised): 3.8 min on 16 vCPUs (AMD EPYC).", "PBEsol+U single point (9 atoms, 16 k-points, spin-polarised): 5 s on 4 vCPUs (Intel Xeon 6975P-C).", "PBEsol+U search for the lowest filling of the orbitals (9 atoms, 16 k-points, spin-polarised, light settings): 95 s on 4 vCPUs (Intel Xeon 6975P-C).", "PBEsol+U single point, 5 runs (9 atoms, 16 k-points, spin-polarised): 6 to 15 s each on 4 vCPUs, summing to 46 s.", "HSE06 single point with band energies, 2 runs (9 atoms, 98 k-points, spin-polarised): 93 s (bands at 12 k-points) and 94 s (bands at 9 k-points) on 16 vCPUs (AMD EPYC).", "Together these used 2.0 vCPU-hours."]}}